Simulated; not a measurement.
{"film": "Ir", "face": "Ir(211)", "precursor": "Ir(acac)(CO)2", "co_reactants": ["N2H4"], "abbreviations": {"Hacac": "acetylacetone (enol), C5H8O2", "acac": "acetylacetonate, C5H7O2"}, "about": "A calculated cycle of thermal atomic layer deposition (ALD), in growth on one face of the film itself, so it says nothing of nucleation on another material. Its values are calculated, and use a measurement only where they say so. The precursor and the process may never have been tried, and volatility wasn't calculated. * marks an adsorbed species, (g) a gas and (s) a solid. Formulas show which atoms are joined, and no multiple bonds.", "caveat": "In rev-vdW-DF2's tests of this slab with Cl, CO and an adatom, a finer k-mesh than the energies' moved an energy of adsorption by up to 0.008 eV (0.4%), a wider cell (where the site was the same) by 0.009 eV (0.5%), and more held layers by 0.02 eV (1.2%), where the percentages are of those energies' mean size.", "series": ["Thermal ALD on Ir(211) with N2H4, in which the metal's precursor changes", "Thermal ALD on Ir(211) from Ir(acac)(CO)2, in which the co-reactant changes", "Thermal ALD from Ir(acac)(CO)2 and N2H4, in which the film or its face changes"], "conditions": "Ir(acac)(CO)2 at 10 Pa for 2 s, then N2H4 at 100 Pa for 10 s, each followed by 5 s in vacuum.", "method": {"slab": "The slab was cut from the crystal at rev-vdW-DF2's lattice (a = 3.859 Å), and is 8.5 Å thick, with its lowest 50% of atoms held. It has (111) terraces three atoms wide, between (100) steps.", "dft": "Plane-wave PAW DFT in our DFT code. Each adsorbed fragment and each step was calculated alone on a slab about 11 to 14 Å wide. Learned potentials proposed poses and paths, and rev-vdW-DF2 gave the structures and the adsorbates' harmonic vibrations. r²SCAN+rVV10, optB88-vdW and RPBE are single points on those. optB88-vdW is close kin to rev-vdW-DF2, so their agreement shows little. RPBE has no dispersion, and can leave a molecule unbound on those structures, which acts as a false barrier to its landing, so its kinetics means little for bulky precursors.", "network": "The steps were listed by rule: the loss of each ligand, the scissions of small fragments, chosen transfers of H and of ligands, and the ways to volatile products. A step outside that list may be faster. A metal complex or silane that any of our cycles doses is taken only in the pose in which it lands, even where a step makes it on the face. Some have a form that is lower by 0.2 to about 2 eV, so such a step can be far too slow. A larger ligand breaks down only by the one or two routes that a rough search with the learned potential PET-MAD found easiest, and takes H in one order. That choice matters: for one Ru precursor, adding other cycles' carbon fragments cut the growth 7 to 600 times, and the precursor's own deposition thousands of times.", "rates": "Harmonic transition-state theory, on the adsorbates' own modes less a saddle's lowest, with those under 50 cm⁻¹ raised to that, and ideal gases with their full entropy. There's no tunnelling, and equivalent paths count once. Diffusion and a molecule's landing in its adsorbed state are assumed to have no barrier. An atom joins or leaves a solid, with no barrier, as a bare adatom. On a flat face a lone one usually lies well above the solid, so the last ligand may leave more easily at a real step or island. A metal atom can also do so with one of the face's O, as at a kink, and in a further run with one halogen. Either can give etching, which may or may not be real. Where DFT's layers of a compound film's own elements, or of Al or Zn, gather into islands, atoms also pass straight between those and the solids, which can speed etching as well as growth, though a step's values are a lone adatom's. Other atoms first have to leave theirs.", "simulation": "Our own mean-field rate equations, with 15 sites a nm² and nothing fitted to measurements, ran from the clean face for up to 100 cycles. Residues can go on building up for thousands, so even a growth that isn't marked as still changing may later fall, or stop. By-products never return, one with a metal, Si or B but no C or H leaves no faster than its vapour pressure in that functional allows (where it isn't also a reactant, and the calculated solids and 100 Pa of O2 can make it up; RPBE's is often many powers of ten above the others', and can give false etching), and the face keeps its structure. In a cycle, residues stay on top and block the face, and a solid that their chemical potentials favour is only noted. The precursor was also run by itself, on the steps that all its cycles on this face share, and once more with its metal's carbides, nitrides, oxides and phosphides free to grow and one atomic layer of the film within reach. Any carbon of its own can also become graphite, with no barrier, in a third such run, and in no other. In those three its own O, and its N except on a nitride, are crowded as its other fragments are. No other solid has a surface of its own, so the model can miss the growth of an oxide that ends a real window. The cycles ended sooner only where they repeated exactly, or were very slow to integrate. Any others are marked as still changing if their deposit varied by over 5% plus 0.005 atoms a nm² in the last 30, unless they swing. A swing's mean can depend on the time steps. Bare foreign adatoms that are under 1e-20 a site name no solid, unless the face also holds islands of them, or bare carbon chains.", "crowding": "A fragment's binding weakens as in DFT's layers of it, or of one with the same two or more atoms other than H, and steeply beyond the densest, which a small cell can make too sharp for a large ligand. Any other, and NH3, is raised by the layer's spreading pressure times its van der Waals footprint, and if it's volatile by at most its binding. Any attraction in DFT's layers is left out, unless single atoms gather into islands. A gas with a calculated vapour pressure counts as volatile above 1e-4 Pa, a sharp switch that can itself start or stop the growth. Only this cycle's own layers lend their curves, so another cycle on this face may crowd the same fragment differently. A molecule that may lie on top of the layer takes almost no room, so one that evaporates slowly can pile up past a layer. A metal complex's saddle is raised as its reactants are, and any other by the mean of its two sides. There are no hydrogen bonds between unlike species, so NH3 and H2O are hindered too much. In 5678 of our rev-vdW-DF2 calculations of a fragment or a saddle in a layer of another, made after this rule was chosen, the mean rise was 0.52 eV, and 0.80 eV by this rule, whose mean error was 0.50 eV (77% of the rises' mean size). 40% of those layers were of O, CO, Cl or F, and 75% on pure metals. A full layer can jam, since a step's products need their whole size in it, which can give a false lack of growth. Growth can be very sensitive to those sizes: making one residue 7% smaller cut one cycle's a hundredfold, and giving fragments that differ only in H their own sizes, in place of one, moved some onsets by over 200 K, in several functionals alike. The model also assumes that H crowds only H, that bare metal atoms crowd only each other, that a co-reactant's own O, N, halogen, Si, B, Al or Zn species crowd only each other (but for O beside a halide or oxide precursor), and that all the rest crowd each other. In DFT's layers those groups do crowd each other. The assumption stands in for a real layer's defects and for reactions on top of it, so the groups' amounts can add up to more than a real face holds. One further run has a single group. Where a layer was calculated in two cells, and its lone fragment binds more strongly in the wider one than in the narrower, that gain is left out, as is any smaller repulsion."}, "checks_against_measurements": ["This model missed our pass mark against published processes (70% of each outcome right, and temperatures within 50 K, better than guessing their median and 75% in order). So did an earlier version, whose cases guided its changes. It ran at its own doses, on flat faces, and is fitted to no case, but wasn't built blind to any. Growth counted, self-limited or not, at any temperature that the paper tried, unless one foreign solid stayed favoured. The figures are rev-vdW-DF2's. Its new cases are too few for a pass. Of 6 processes that grew the metal, it grew it in 3, but all of those are just old cases with one more dose. In 6 that grew an oxide or a nitride, it grew no metal, but nothing else either. For 7 precursors, its temperatures of decomposition were a mean 219 K from the published ones (42% of the absolute temperature; +162 K with its sign), or 120 K (23%; +40 K) if their carbon can become graphite, against 85 K for guessing their median. Many of the published ones are only upper bounds, and one is disputed. On the old cases, which are no test of the changes, it grew the metal in 19 of the 24 that did (RPBE in 4, and rev-vdW-DF2 in 2 if every adsorbate crowds every other), and wrongly in 3 of the 11 that didn't. It was off by 78 K (16%; +58 K) in 18 lowest reported temperatures of growth, against 47 K for guessing, and by 267 K (50%; +255 K) in 8 of decomposition, or 126 K (24%; +37 K) with graphite, against 86 K. Temperatures outside 50 to 650 °C count as those ends, and without graphite 9 of the 15 precursors didn't decompose below 650 °C. Most of the processes that grew the metal burn the ligands of Ru, Rh or Ir, and none confirms the model's growth from a chloride, or of a silicide or an aluminide.", "Against the tabulated enthalpies of 26 whole reactions of 12 precursors (halides, carbonyls and RuO₄), for each molecule of precursor, the mean absolute error was 1.57 eV (47% of the mean size) in rev-vdW-DF2, 1.59 (47%) in r²SCAN+rVV10, 1.94 (57%) in optB88-vdW and 1.76 (52%) in RPBE. Every one was too far uphill in every method, so the methods' spread doesn't show this error. VASP repeated three of them in all but RPBE, and was a further 0.05 to 0.36 eV uphill (2% to 13% of the error). In rev-vdW-DF2, 93 differences between them of over 0.3 eV (5.1 on average) were 15% off, and 95% had the right sign. So rev-vdW-DF2 missed our pass mark (0.5 eV and 15%). For 3 that burn two precursors' ligands, the mean absolute error was 5.53 eV (8.9% of the mean size) in rev-vdW-DF2, 4.46 (7.1%) in r²SCAN+rVV10, 5.67 (9.1%) in optB88-vdW and 4.88 (7.8%) in RPBE. So rev-vdW-DF2 missed our pass mark (the same).", "Against 15 barriers of small molecules on Ru, Rh, Ir and NiAl, derived from measurements (three are those of functionals that match molecular beams, one of them RPBE), the mean absolute error was 0.41 eV (46% of the mean size) in rev-vdW-DF2, 0.50 (55%) in r²SCAN+rVV10, 0.35 (39%) in optB88-vdW and 0.16 (18%) in RPBE. On average rev-vdW-DF2 put the 7 from the gas 0.56 eV (77%) too low, the 5 splittings on the surface 0.29 eV (31%) too low and the 3 recombinations 0.28 eV (22%) too high. In rev-vdW-DF2, 29 differences between them of over 0.2 eV (0.87 on average) were 58% off, and 86% had the right sign. So rev-vdW-DF2 missed our pass mark (0.2 eV and 25%, with differences under 50% off and 85% right in sign). RPBE met it. Trends between faces are barely tested. No measured case had a halogen, a precursor or a large ligand, or was on Mo or a silicide.", "Against 9 binding energies of H, O and small molecules on Ru, Rh and Ir, derived from measurements, the mean absolute error was 0.33 eV (29% of the mean size) in rev-vdW-DF2, 0.49 (43%) in r²SCAN+rVV10, 0.33 (29%) in optB88-vdW and 0.29 (25%) in RPBE. In rev-vdW-DF2, all of them were too strong. RPBE's error is mostly that of NH₃ and two alkanes, which it binds too weakly or not at all. In rev-vdW-DF2, 7 differences between them of over 0.2 eV (0.61 on average) were 25% off, and 100% had the right sign. So rev-vdW-DF2 missed our pass mark (0.2 eV and 25%, with differences under 50% off and 85% right in sign). Trends between faces are barely tested. No measured case had a halogen, a precursor or a large ligand, or was on Mo or a compound."], "this_network": {"fragments": 73, "steps": {"with a saddle": 110, "with no saddle on their lowest proposed path": 3}, "layers": 17}, "how_steps_are_given": "Each functional's list is the reaction energy and the barrier (electronic, in eV), and log10 of the rate constant per second at 200, 300 and 400 °C. All are for the bare face, and count from reactants that lie apart, so crowding changes them. A rate is the constant times each reactant's coverage, and a landing's is for one site at its dose's pressure. The bonds and the prefactor are rev-vdW-DF2's, and the prefactor goes with the electronic barrier at 300 °C. The lists of fastest steps rank only scissions, chosen transfers and desorption, and not additions or most other reverse steps, which may be faster.", "cycle": {"simulation": "rev-vdW-DF2's at 375 °C", "outcome": "self-limited growth", "its last cycle's balance for each Ir atom, to two figures, without traces but with side reactions, which an endless supply of gas can make huge": "Ir(acac)(CO)2(g) + 1.4e+06 N2H4(g) → Ir(s) + 0.41 CH2CO(g) + 0.41 C2H4(g) + 0.091 C2H2(g) + 52 NHNH(g) + 1.5 HCN(g) + 3.6 CO(g) + 2.8e+06 H2(g) + 1.4e+06 N2(g) + 0.083 CH4(g) + 610 NH3(g)", "route": "One closed route along that cycle's net flows, for one unit of Ir. Others run beside it, so its net reaction needn't be the balance.", "net": {"reaction": "Ir(acac)(CO)2(g) + N2H4(g) → Ir(s) + 1/2 C2H4(g) + 2 HCN(g) + 4 CO(g) + 7/2 H2(g)", "electronic energy, and free energy at 200, 300 and 400 °C with each gas at 1 bar, in eV": {"rev-vdW-DF2": [6.97, 0.33, -0.8, -1.94], "r²SCAN+rVV10": [7.71, 1.07, -0.07, -1.21], "optB88-vdW": [6.68, 0.04, -1.09, -2.23], "RPBE": [6.1, -0.54, -1.67, -2.81]}, "agreement": "The functionals agree on the sign at 300 °C, where they differ by up to 1.60 eV, or 176% of its mean size.", "by_other_methods": {"about": "Enthalpy at 298 K, partly from measurement. The gases and the solid's free atoms are in each method, in Gaussians, with rev-vdW-DF2's vibrations. The atoms condense by their elements' measured enthalpies of sublimation (CRC Handbook, 2000), and a compound forms from its elements in rev-vdW-DF2. It has no spin–orbit coupling, whose lowering of a heavy atom would put deposition further downhill. No rate or simulation uses it. Against the tabulated enthalpies of 12 reductions of gaseous halides and oxides by H₂, the mean absolute error was 0.46 eV (20% of the mean size) in ωB97M-V, 0.55 (23%) in ωB97M(2) and 0.35 (15%) in CCSD(T). So ωB97M-V missed our pass mark (0.5 eV and 15%). On the 26 reactions by which the slabs' methods were checked, the mean absolute error was 0.72 eV (21% of the mean size) in ωB97M-V, 0.85 (25%) in ωB97M(2) and 0.32 (9.4%) in CCSD(T). On the 3 that burn ligands, the mean absolute error was 1.68 eV (2.7% of the mean size) in ωB97M-V, 1.68 (2.7%) in ωB97M(2) and 0.32 (2.1%) in CCSD(T) (on the 1 that gave a value). No scored case had Rh or Ir.", "enthalpy_at_25_°C_eV": {"CCSD(T)": 4.37, "ωB97M-V": 4.59, "ωB97M(2)": 5.08}}}, "doses": [{"dose": "Ir(acac)(CO)2", "sum": "Ir(acac)(CO)2(g) → Ir(s) + 4 CO(g) + 7/2 H2(g) + 3/2 C2*", "steps": [{"step": "Ir(acac)(CO)2(g) → Ir(acac)(CO)2*", "rev-vdW-DF2": [-4.36, 0.0, 3.6, 3.6, 3.6], "r²SCAN+rVV10": [-5.1, 0.0, 3.6, 3.6, 3.6], "optB88-vdW": [-4.24, 0.0, 3.6, 3.6, 3.6], "RPBE": [-1.97, 0.0, 3.6, 3.6, 3.6]}, {"step": "Ir(acac)(CO)2* → Ir(CO)2* + acac*", "rev-vdW-DF2": [-0.71, 0.06, 12.4, 12.5, 12.5], "r²SCAN+rVV10": [-0.69, 0.1, 11.9, 12.1, 12.2], "optB88-vdW": [-0.63, 0.04, 12.6, 12.7, 12.7], "RPBE": [-1.01, 0.0, 13.0, 13.1, 13.1], "bonds_at_the_saddle": "Ir–O 2.85 Å", "log10_prefactor": 13.0}, {"step": "acac* → CH3C(CH)O* + CH3CO*", "rev-vdW-DF2": [-0.55, 0.65, 6.5, 7.7, 8.5], "r²SCAN+rVV10": [-0.6, 0.68, 6.2, 7.4, 8.3], "optB88-vdW": [-0.56, 0.64, 6.7, 7.8, 8.6], "RPBE": [-0.72, 0.66, 6.5, 7.6, 8.5], "bonds_at_the_saddle": "C–C 2.10 Å", "log10_prefactor": 13.4}, {"step": "CH3C(CH)O* → CH3CO* + CH*", "rev-vdW-DF2": [-0.5, 1.0, 2.5, 4.3, 5.5], "r²SCAN+rVV10": [-0.59, 1.05, 2.0, 3.9, 5.2], "optB88-vdW": [-0.44, 1.09, 1.6, 3.5, 4.9], "RPBE": [-0.51, 1.11, 1.4, 3.4, 4.7], "bonds_at_the_saddle": "C–C 1.78 Å", "log10_prefactor": 13.1}, {"step": "Ir(CO)2* → Ir(CO)* + CO*", "rev-vdW-DF2": [-0.34, 0.08, 12.1, 12.2, 12.3], "r²SCAN+rVV10": [-0.41, 0.05, 12.3, 12.4, 12.5], "optB88-vdW": [-0.35, 0.06, 12.2, 12.3, 12.4], "RPBE": [-0.48, 0.05, 12.4, 12.5, 12.5], "bonds_at_the_saddle": "Ir–C 2.37 Å", "log10_prefactor": 12.9}, {"step": "CH3CO* → CH2CO* + H*", "times": "2", "rev-vdW-DF2": [0.04, 1.0, 3.5, 5.1, 6.2], "r²SCAN+rVV10": [0.0, 0.93, 4.3, 5.7, 6.8], "optB88-vdW": [0.1, 1.11, 2.3, 4.1, 5.4], "RPBE": [0.13, 1.13, 2.2, 4.0, 5.3], "bonds_at_the_saddle": "C–H 1.49 Å", "log10_prefactor": 13.9}, {"step": "CH2CO* → CO* + CH2*", "times": "2", "rev-vdW-DF2": [-1.27, 0.03, 12.3, 12.3, 12.3], "r²SCAN+rVV10": [-1.44, 0.0, 12.6, 12.6, 12.6], "optB88-vdW": [-1.28, 0.05, 12.1, 12.2, 12.2], "RPBE": [-1.38, 0.02, 12.4, 12.4, 12.4], "bonds_at_the_saddle": "C–C 1.54 Å", "log10_prefactor": 12.6}, {"step": "Ir(CO)* → Ir* + CO*", "rev-vdW-DF2": [-0.03, 0.45, 8.0, 8.8, 9.3], "r²SCAN+rVV10": [-0.07, 0.46, 7.9, 8.7, 9.3], "optB88-vdW": [-0.03, 0.46, 7.8, 8.6, 9.2], "RPBE": [-0.01, 0.52, 7.1, 8.1, 8.8], "bonds_at_the_saddle": "Ir–C 2.41 Å", "log10_prefactor": 12.7}, {"step": "CO* → CO(g)", "times": "4", "rev-vdW-DF2": [2.45, 2.45, -9.7, -5.3, -2.3], "r²SCAN+rVV10": [2.71, 2.71, -12.5, -7.6, -4.2], "optB88-vdW": [2.4, 2.4, -9.1, -4.8, -1.9], "RPBE": [2.14, 2.14, -6.4, -2.6, 0.1], "log10_prefactor": 16.2}, {"step": "CH2* → CH* + H*", "times": "2", "rev-vdW-DF2": [-0.4, 0.49, 8.3, 9.0, 9.6], "r²SCAN+rVV10": [-0.51, 0.47, 8.5, 9.3, 9.8], "optB88-vdW": [-0.3, 0.57, 7.5, 8.4, 9.0], "RPBE": [-0.27, 0.56, 7.5, 8.4, 9.1], "bonds_at_the_saddle": "C–H 1.22 Å", "log10_prefactor": 13.4}, {"step": "CH* → C* + H*", "times": "3/2", "rev-vdW-DF2": [0.05, 0.94, 4.4, 6.0, 7.1], "r²SCAN+rVV10": [-0.08, 0.89, 4.9, 6.4, 7.4], "optB88-vdW": [0.09, 0.99, 3.9, 5.5, 6.7], "RPBE": [0.12, 0.99, 3.9, 5.5, 6.7], "bonds_at_the_saddle": "C–H 1.51 Å", "log10_prefactor": 14.2}, {"step": "CH* + C* → CHC*", "times": "3/2", "rev-vdW-DF2": [-0.23, 1.12, 1.4, 3.5, 4.9], "r²SCAN+rVV10": [-0.16, 1.18, 0.8, 3.0, 4.5], "optB88-vdW": [-0.19, 1.12, 1.4, 3.4, 4.9], "RPBE": [-0.15, 1.17, 0.9, 3.0, 4.5], "bonds_at_the_saddle": "C–C 2.28 Å", "log10_prefactor": 13.3}, {"step": "CHC* → C2* + H*", "times": "3/2", "rev-vdW-DF2": [0.2, 1.07, 3.0, 4.9, 6.1], "r²SCAN+rVV10": [0.09, 1.04, 3.3, 5.1, 6.3], "optB88-vdW": [0.26, 1.13, 2.4, 4.3, 5.7], "RPBE": [0.26, 1.14, 2.4, 4.3, 5.6], "bonds_at_the_saddle": "C–H 1.53 Å", "log10_prefactor": 14.3}, {"step": "2 H* → H2*, with no saddle by assumption", "times": "7/2", "note": "Many starts of H2* fell apart as they relaxed on the learned potential PET-MAD, so the simulation lets it split and rejoin with no saddle, beside any path that has one. DFT didn't test that.", "reaction_energy_eV": {"rev-vdW-DF2": 1.48, "r²SCAN+rVV10": 1.76, "optB88-vdW": 1.35, "RPBE": 1.31}}, {"step": "H2* → H2(g)", "times": "7/2", "rev-vdW-DF2": [0.06, 0.06, 11.6, 11.6, 11.5], "r²SCAN+rVV10": [0.07, 0.07, 11.5, 11.5, 11.4], "optB88-vdW": [0.07, 0.07, 11.4, 11.4, 11.4], "RPBE": [-0.02, 0.0, 12.4, 12.2, 12.1], "log10_prefactor": 12.1}, {"step": "Ir* → Ir(s)", "reaction_energy_eV": {"rev-vdW-DF2": -0.52, "r²SCAN+rVV10": -0.51, "optB88-vdW": -0.49, "RPBE": -0.47}}]}, {"dose": "N2H4", "sum": "N2H4(g) + 3/2 C2* → 1/2 C2H4(g) + 2 HCN(g)", "steps": [{"step": "N2H4(g) → N2H4*", "rev-vdW-DF2": [-2.08, 0.0, 5.2, 5.1, 5.1], "r²SCAN+rVV10": [-2.34, 0.0, 5.2, 5.1, 5.1], "optB88-vdW": [-2.02, 0.0, 5.2, 5.1, 5.1], "RPBE": [-1.23, 0.0, 5.2, 5.1, 5.1]}, {"step": "N2H4* → 2 NH2*", "rev-vdW-DF2": [-2.42, 0.19, 12.2, 12.4, 12.6], "r²SCAN+rVV10": [-2.56, 0.28, 11.3, 11.7, 12.0], "optB88-vdW": [-2.44, 0.16, 12.6, 12.8, 12.9], "RPBE": [-2.45, 0.14, 12.8, 12.9, 13.1], "bonds_at_the_saddle": "N–N 1.78 Å", "log10_prefactor": 14.1}, {"step": "NH2* → NH* + H*", "times": "2", "rev-vdW-DF2": [0.11, 1.38, 0.6, 2.8, 4.4], "r²SCAN+rVV10": [0.07, 1.41, 0.3, 2.5, 4.1], "optB88-vdW": [0.14, 1.44, -0.1, 2.2, 3.9], "RPBE": [0.14, 1.51, -0.8, 1.6, 3.4], "bonds_at_the_saddle": "N–H 1.48 Å", "log10_prefactor": 14.9}, {"step": "NH* → H* + N*", "times": "2", "rev-vdW-DF2": [-0.14, 1.17, 2.2, 4.1, 5.4], "r²SCAN+rVV10": [-0.24, 1.15, 2.4, 4.2, 5.5], "optB88-vdW": [-0.11, 1.23, 1.5, 3.5, 4.9], "RPBE": [-0.13, 1.27, 1.0, 3.1, 4.6], "bonds_at_the_saddle": "N–H 1.41 Å", "log10_prefactor": 14.3}, {"step": "C2* + H* → CHC*", "times": "3/2", "rev-vdW-DF2": [-0.2, 0.87, 3.8, 5.4, 6.6], "r²SCAN+rVV10": [-0.09, 0.95, 2.9, 4.7, 6.0], "optB88-vdW": [-0.26, 0.87, 3.8, 5.4, 6.6], "RPBE": [-0.26, 0.87, 3.8, 5.4, 6.6], "bonds_at_the_saddle": "C–H 1.53 Å", "log10_prefactor": 13.1}, {"step": "CHC* → CH* + C*", "rev-vdW-DF2": [0.23, 1.35, -0.8, 1.7, 3.4], "r²SCAN+rVV10": [0.16, 1.33, -0.7, 1.8, 3.5], "optB88-vdW": [0.19, 1.31, -0.4, 1.9, 3.6], "RPBE": [0.15, 1.32, -0.5, 1.9, 3.6], "bonds_at_the_saddle": "C–C 2.28 Å", "log10_prefactor": 13.5}, {"step": "CH* → C* + H*", "values": "as above"}, {"step": "CHC* + H* → CH2C*", "times": "1/2", "rev-vdW-DF2": [0.62, 0.89, 3.4, 5.1, 6.3], "r²SCAN+rVV10": [0.75, 0.96, 2.7, 4.5, 5.8], "optB88-vdW": [0.48, 0.89, 3.4, 5.1, 6.3], "RPBE": [0.38, 0.88, 3.5, 5.1, 6.3], "bonds_at_the_saddle": "C–H 1.44 Å", "log10_prefactor": 12.9}, {"step": "CH2C* + H* → CH2CH*", "times": "1/2", "rev-vdW-DF2": [0.17, 0.72, 5.3, 6.7, 7.6], "r²SCAN+rVV10": [0.26, 0.78, 4.6, 6.1, 7.1], "optB88-vdW": [0.08, 0.72, 5.3, 6.6, 7.6], "RPBE": [0.07, 0.78, 4.7, 6.1, 7.2], "bonds_at_the_saddle": "C–H 1.36 Å", "log10_prefactor": 13.0}, {"step": "CH2CH* + H* → C2H4*", "times": "1/2", "rev-vdW-DF2": [0.37, 0.64, 6.0, 7.3, 8.1], "r²SCAN+rVV10": [0.5, 0.7, 5.4, 6.8, 7.7], "optB88-vdW": [0.31, 0.65, 5.9, 7.1, 8.0], "RPBE": [0.34, 0.64, 6.0, 7.2, 8.1], "bonds_at_the_saddle": "C–H 1.53 Å", "log10_prefactor": 12.9}, {"step": "C2H4* → C2H4(g)", "times": "1/2", "rev-vdW-DF2": [2.01, 2.01, -4.3, -0.7, 1.8], "r²SCAN+rVV10": [2.26, 2.26, -7.0, -2.9, -0.1], "optB88-vdW": [1.94, 1.94, -3.6, -0.1, 2.3], "RPBE": [1.32, 1.32, 3.0, 5.3, 7.0], "log10_prefactor": 17.0}, {"step": "C* + N* → CN*", "times": "2", "rev-vdW-DF2": [0.1, 1.28, -0.5, 1.8, 3.5], "r²SCAN+rVV10": [0.18, 1.38, -1.7, 0.9, 2.7], "optB88-vdW": [0.16, 1.32, -1.0, 1.5, 3.2], "RPBE": [0.27, 1.41, -1.9, 0.7, 2.5], "bonds_at_the_saddle": "C–N 2.09 Å", "log10_prefactor": 13.1}, {"step": "CN* + H* → HCN*", "times": "2", "rev-vdW-DF2": [0.4, 0.92, 3.3, 5.0, 6.3], "r²SCAN+rVV10": [0.54, 0.98, 2.7, 4.5, 5.8], "optB88-vdW": [0.24, 0.92, 3.3, 5.0, 6.2], "RPBE": [0.12, 0.92, 3.3, 5.0, 6.2], "bonds_at_the_saddle": "C–H 1.49 Å", "log10_prefactor": 13.1}, {"step": "HCN* → HCN(g)", "times": "2", "rev-vdW-DF2": [2.01, 2.01, -4.5, -0.9, 1.6], "r²SCAN+rVV10": [2.27, 2.27, -7.3, -3.2, -0.4], "optB88-vdW": [1.92, 1.92, -3.6, -0.1, 2.3], "RPBE": [1.42, 1.42, 1.8, 4.3, 6.0], "log10_prefactor": 16.7}]}]}, "competing_reactions": {"fastest_steps_of_each_reactant_and_ligand": {"Ir(acac)(CO)2*": [{"step": "Ir(acac)(CO)2* → Ir(acac)(CO)* + CO*", "rev-vdW-DF2": [-0.58, 0.02, 12.5, 12.6, 12.6], "r²SCAN+rVV10": [-0.63, 0.0, 12.7, 12.7, 12.7], "optB88-vdW": [-0.56, 0.01, 12.7, 12.7, 12.7], "RPBE": [-0.76, 0.0, 12.9, 12.9, 12.9], "bonds_at_the_saddle": "Ir–C 2.34 Å", "log10_prefactor": 12.7}, {"step": "Ir(acac)(CO)2* → Ir(CO)2* + acac*", "values": "as above"}, {"step": "Ir(acac)(CO)2* → Ir(CH3C(O)CC(CH3)O)(CO)2* + H*", "rev-vdW-DF2": [-0.46, 1.04, 4.2, 5.9, 7.1], "r²SCAN+rVV10": [-0.48, 1.1, 3.5, 5.3, 6.6], "optB88-vdW": [-0.38, 1.12, 3.3, 5.2, 6.5], "RPBE": [-0.58, 0.93, 5.3, 6.8, 7.9], "bonds_at_the_saddle": "C–H 1.52 Å", "log10_prefactor": 15.0}, {"step": "Ir(acac)(CO)2* → Ir(acac)(CO)2(g)", "rev-vdW-DF2": [4.36, 4.36, -28.1, -20.1, -14.4], "r²SCAN+rVV10": [5.1, 5.1, -36.0, -26.6, -20.0], "optB88-vdW": [4.24, 4.24, -26.9, -19.1, -13.6], "RPBE": [1.97, 1.97, -2.7, 0.9, 3.4], "log10_prefactor": 18.3}], "N2H4*": [{"step": "N2H4* → 2 NH2*", "values": "as above"}, {"step": "N2H4* → NH2NH* + H*", "rev-vdW-DF2": [-0.53, 0.66, 7.7, 8.6, 9.3], "r²SCAN+rVV10": [-0.63, 0.7, 7.3, 8.3, 9.0], "optB88-vdW": [-0.48, 0.7, 7.3, 8.3, 9.0], "RPBE": [-0.38, 0.75, 6.7, 7.8, 8.6], "bonds_at_the_saddle": "N–H 1.50 Å", "log10_prefactor": 14.4}, {"step": "acac* + N2H4* → Hacac* + NH2NH*", "rev-vdW-DF2": [0.07, 1.1, 2.8, 4.7, 6.0], "r²SCAN+rVV10": [0.03, 1.26, 1.2, 3.3, 4.9], "optB88-vdW": [0.1, 0.98, 4.1, 5.8, 7.0], "RPBE": [0.29, 0.95, 4.4, 6.0, 7.1], "bonds_at_the_saddle": "N–H 1.40 Å, O–H 1.13 Å", "log10_prefactor": 14.4}, {"step": "N2H4* → N2H4(g)", "rev-vdW-DF2": [2.08, 2.08, -4.2, -0.5, 2.0], "r²SCAN+rVV10": [2.34, 2.34, -6.9, -2.8, 0.1], "optB88-vdW": [2.02, 2.02, -3.5, 0.1, 2.5], "RPBE": [1.23, 1.23, 4.9, 7.0, 8.4], "log10_prefactor": 17.8}], "acac*": [{"step": "acac* → CH3C(O)CC(CH3)O* + H*", "rev-vdW-DF2": [-0.38, 0.55, 8.3, 9.2, 9.8], "r²SCAN+rVV10": [-0.44, 0.57, 8.1, 9.0, 9.7], "optB88-vdW": [-0.37, 0.57, 8.2, 9.1, 9.7], "RPBE": [-0.48, 0.51, 8.8, 9.6, 10.1], "bonds_at_the_saddle": "C–H 1.49 Å", "log10_prefactor": 14.1}, {"step": "acac* → CH3C(CH)O* + CH3CO*", "values": "as above"}, {"step": "acac* + N2H4* → Hacac* + NH2NH*", "values": "as above"}], "CO*": [{"step": "CO* → CO(g)", "values": "as above"}, {"step": "CO* → C* + O*", "rev-vdW-DF2": [0.77, 2.07, -9.9, -6.1, -3.5], "r²SCAN+rVV10": [0.7, 2.1, -10.2, -6.4, -3.7], "optB88-vdW": [0.83, 2.17, -11.0, -7.0, -4.3], "RPBE": [1.08, 2.54, -14.8, -10.2, -7.0], "bonds_at_the_saddle": "C–O 1.97 Å", "log10_prefactor": 12.1}]}, "the_precursor_alone": {"about": "One dose and purge of the precursor on the clean face at 400 °C, in rev-vdW-DF2's simulation.", "gases_given_off_less_taken_up_per_nm2": {"CO(g)": 16, "H2(g)": 14, "Ir(acac)(CO)2(g)": -4.5, "CH2CO(g)": 1.8, "C2H2(g)": 0.34, "CH3CHO(g)": 0.13}, "left_on_each_nm2": {"C2*": 5.5}, "one_of_its_routes": "Ir(acac)(CO)2(g) → Ir(s) + 2 CH2CO(g) + 2 CO(g) + 3/2 H2(g) + 1/2 C2*", "steps": [{"step": "Ir(acac)(CO)2(g) → Ir(acac)(CO)2*", "values": "as above"}, {"step": "Ir(acac)(CO)2* → Ir(CO)2* + acac*", "values": "as above"}, {"step": "acac* → CH3C(CH)O* + CH3CO*", "values": "as above"}, {"step": "CH3C(CH)O* → CH3CO* + CH*", "values": "as above"}, {"step": "Ir(CO)2* → Ir(CO)* + CO*", "values": "as above"}, {"step": "CH3CO* → CH2CO* + H*", "times": "2", "values": "as above"}, {"step": "CH2CO* → CH2CO(g)", "times": "2", "rev-vdW-DF2": [2.22, 2.22, -6.1, -2.2, 0.6], "r²SCAN+rVV10": [2.44, 2.44, -8.5, -4.1, -1.1], "optB88-vdW": [2.17, 2.17, -5.6, -1.8, 0.9], "RPBE": [1.55, 1.55, 1.0, 3.7, 5.6], "log10_prefactor": 17.3}, {"step": "Ir(CO)* → Ir* + CO*", "values": "as above"}, {"step": "CO* → CO(g)", "times": "2", "values": "as above"}, {"step": "CH* → C* + H*", "times": "1/2", "values": "as above"}, {"step": "CH* + C* → CHC*", "times": "1/2", "values": "as above"}, {"step": "CHC* → C2* + H*", "times": "1/2", "values": "as above"}, {"step": "2 H* → H2*, with no saddle by assumption", "times": "3/2", "values": "as above"}, {"step": "H2* → H2(g)", "times": "3/2", "values": "as above"}, {"step": "Ir* → Ir(s)", "values": "as above"}]}, "by_thermodynamics": {"about": "Each reactant's most favourable overall reaction by itself or with the film, whatever its rate, among the calculated solids and this network's gases, by rev-vdW-DF2's free energy at 300 °C.", "Ir(acac)(CO)2": {"reaction": "Ir(acac)(CO)2(g) → Ir(s) + 13/4 C(s) + 2 CO2(g) + 7/4 CH4(g)", "electronic energy, and free energy at 200, 300 and 400 °C with each gas at 1 bar, in eV": {"rev-vdW-DF2": [-2.57, -4.21, -4.52, -4.82], "r²SCAN+rVV10": [-2.59, -4.23, -4.54, -4.84], "optB88-vdW": [-2.44, -4.08, -4.39, -4.69], "RPBE": [-2.17, -3.81, -4.12, -4.43]}, "agreement": "The functionals agree on the sign at 300 °C, where they differ by up to 0.42 eV, or 10% of its mean size."}, "N2H4": {"reaction": "N2H4(g) → 2 H2(g) + N2(g)", "electronic energy, and free energy at 200, 300 and 400 °C with each gas at 1 bar, in eV": {"rev-vdW-DF2": [-0.21, -1.88, -2.13, -2.38], "r²SCAN+rVV10": [-0.06, -1.73, -1.98, -2.23], "optB88-vdW": [-0.34, -2.0, -2.25, -2.51], "RPBE": [-0.4, -2.07, -2.32, -2.57]}, "agreement": "The functionals agree on the sign at 300 °C, where they differ by up to 0.34 eV, or 16% of its mean size."}}, "decomposition_in_the_gas": {"method": "Single points in Gaussian bases in our DFT code, on PBE0-D3(BJ) structures, for the single steps that a search with the learned potential OrbMol-v2 found likeliest. Saddles have transition-state theory's rates, and bonds that break without one a ceiling, from rejoining at every collision. The rates are for 10 Pa of the vapour in 100 Pa of N2, and are forward ones alone, so less is lost where the products rejoin. Surfaces, chains and routes of several steps aren't counted, and can be far faster. Against 5 measured rates of silanes' and aluminium alkyls' eliminations at high pressure, the rates were off by a mean factor of 18.1 in ωB97M-V, 19.8 in PBE0-D3(BJ) and 86.0 in r²SCAN-D4. As free-energy barriers, in ωB97M-V, 8 differences between them of over 0.2 eV (0.68 on average) were 29% off, and 100% had the right sign. So ωB97M-V missed our pass mark (tenfold, with differences under 50% off and 85% right in sign). No transition metal's rate was checked, nor the slowing at low pressure. These rates aren't in the simulation.", "Ir(acac)(CO)2": {"fastest_at_400_°C": "Ir(acac)(CO)2 → Ir(acac)(CO) + CO", "log10 of a ceiling on the calculated channels' forward rate per second at 200, 300 and 400 °C": {"ωB97M-V": [-11.7, -6.4, -2.7], "PBE0-D3(BJ)": [-14.8, -9.0, -5.0], "r²SCAN-D4": [-15.8, -9.8, -5.7], "ωB97M(2)": [-13.8, -8.1, -4.2], "CCSD(T)": [-12.9, -7.4, -3.6]}}, "N2H4": {"fastest_at_400_°C": "N2H4 → 2 NH2", "doubts": ["The total lacks N2H4 → NHNH + H2, which has no rate but may be faster."], "log10 of a ceiling on the calculated channels' forward rate per second at 200, 300 and 400 °C": {"ωB97M-V": [-16.7, -11.6, -8.0], "PBE0-D3(BJ)": [-16.1, -11.1, -7.6], "r²SCAN-D4": [-13.5, -9.0, -5.9], "ωB97M(2)": [-16.8, -11.7, -8.1], "CCSD(T)": [-15.6, -10.7, -7.3]}}}}, "simulated_growth": {"about": "Simulated every 25 °C. Growth is the metal's atoms a nm² in the last cycle, and counts from 0.15. It's unlimited, as in chemical vapour deposition, if it's over 30 or if a dose of the precursor by itself still deposits over a quarter as much after 200 to 1,900 s of it, on the shared steps, which lack any traps or routes that this cycle's add. That deposit may then still be changing, by tenfold or more. What one reactant deposits otherwise is named at about that share, and etching is a net loss of the metal. Such rates assume an endless supply of gas. Self-limited growth needn't be saturated, since the cycle may clear the residues that stop a reactant by itself. A window is where growth is self-limited, the metal's share of the deposit is within 9 at.% of the film's, the precursor doesn't go on depositing with its residues, and no foreign solid is named. One is named only if it's favoured at the end of every dose (in unlimited growth, of the precursor's), among the elements and the incomplete set of compounds, nearly all binary, that were calculated. The face also has to hold over one atom a nm² of each of its foreign elements, even if only in whole ligands, so a solid may be favoured within a window too. Of several, the one that gains most for each of its atoms is named, though another may be more stable. All four functionals put every checked deposition from a halide, a carbonyl or RuO4 too far uphill, by about half of its enthalpy's mean size, so a lack of growth, or etching, may be false even where they agree.", "doubt": "In the model all sites are alike, and each fragment and top has the best place that was found, so on this face every site can act as the step's edge, and the terraces have no paths of their own. As the precursor lands, a ligand already lets go of much of its hold on the metal, so its binding includes that, and its first barriers aren't those of the whole molecule. Whether a search finds such a form is partly chance, and can make similar precursors' binding differ by over 2 eV. The precursor's carbon has no sink in the model's main runs, so any that stays shuts the face, and limits the growth by assumption. A lack of deposition by the precursor alone, or a window's upper end, is therefore no sign that it's stable. In the other limit, if its carbon can also become graphite with no barrier, which may be too easy, the precursor alone first goes on depositing at 200 °C in rev-vdW-DF2. Only bare C atoms and chains become graphite, so any other fragments can jam the face, and delay that by over 100 K.", "rev-vdW-DF2": {"outcomes": {"50 to 150 °C": "no growth of Ir, with solid C favoured", "175 to 300 °C": "self-limited growth, with solid C favoured", "325 to 650 °C": "self-limited growth"}, "°C": [100, 150, 200, 250, 300, 350, 400], "Ir in a cycle": [0, 0.0073, 0.75, 1.2, 2.2, 4.2, 4.5], "Ir from the precursor alone, with no sink for its carbon": [0, 0, 0, 0.0083, 0, 0.0052, 0.01], "Ir from the precursor alone, if its residues can form solids, and its carbon graphite, with no barrier": [0, 0.021, 5.5, 8.6, 17, 120, 1000], "C left in broken ligands by its first dose": [11, 19, 18, 14, 11, 11, 11], "at_150_°C_where_the_cycles_give_no_growth": {"left_on_each_nm2": {"H*": 5.5, "CH3C(CH)O*": 3.2, "CHC(C)O*": 2.4, "N*": 1.6}, "most_limiting_step": "NHNH* → NHN* + H*, in the dose and purge of N2H4. Its barrier on the bare face is 1.18 eV. Made ten times faster both ways, it raises the growth a few cycles later from 0.0071 to 0.012, the most of 46 tried that pile up no residue. Over the last 20 of 200 more cycles the mean growth is 0.0084 with that haste, and 0.0053 without."}}, "r²SCAN+rVV10": {"outcomes": {"50 to 200 °C": "no growth of Ir, with solid C favoured", "225 to 350 °C": "self-limited growth, with solid C favoured", "375 to 650 °C": "self-limited growth"}, "°C": [100, 150, 200, 250, 300, 350, 400], "Ir in a cycle": [0.011, 0, 0.07, 1.6, 2.0, 3.5, 4.8], "Ir from the precursor alone, with no sink for its carbon": [0.011, 0, 0, 0.0056, 0.016, 0.0093, 0.019], "Ir from the precursor alone, if its residues can form solids, and its carbon graphite, with no barrier": [0.012, 0, 0.024, 5.7, 9.2, 27, 180], "earlier_cycles_that_did_grow_where_the_last_doesn't,_if_ten_or_more": {"200 °C": 25}, "C left in broken ligands by its first dose": [9.6, 12, 19, 18, 14, 12, 13], "at_200_°C_where_the_cycles_give_no_growth": {"left_on_each_nm2": {"H*": 5.5, "CH3C(CH)O*": 5.1, "N*": 2.1, "CHC(C)O*": 0.42}, "most_limiting_step": "CH3C(CH)O* → CH3CO* + CH*, in the dose and purge of N2H4. Its barrier on the bare face is 1.05 eV. Made ten times faster both ways, it raises the growth a few cycles later from 0.07 to 0.32, the most of 43 tried that pile up no residue. Over the last 20 of 200 more cycles the mean growth is 0.53 with that haste, and 0.068 without."}}, "optB88-vdW": {"outcomes": {"50 to 175 °C": "no growth of Ir, with solid C favoured", "200 to 275 °C": "self-limited growth, with solid C favoured", "300 to 650 °C": "unlimited growth, with solid C favoured"}, "°C": [100, 150, 200, 250, 300, 350, 400], "Ir in a cycle": [0, 0.0062, 1.1, 2.9, 6.3, 14, 32], "Ir from the precursor alone, with no sink for its carbon": [0, 0, 0.028, 0.29, 2.6, 8.1, 25], "Ir from the precursor alone, if its residues can form solids, and its carbon graphite, with no barrier": [0, 0, 0.03, 8.1, 15, 42, 290], "still_changing_in_the_last_cycle": "175 °C", "C left in broken ligands by its first dose": [12, 20, 19, 13, 12, 11, 11], "at_175_°C_where_the_cycles_give_no_growth": {"left_on_each_nm2": {"CH3C(CH)O*": 4.7, "H*": 3.7, "N*": 1.3, "CHC(C)O*": 0.68}, "most_limiting_step": "CH2C(O)CC(CH)O* → CH2C(O)CCO* + CH*, in the dose and purge of N2H4. Its barrier on the bare face is 1.35 eV. Made ten times faster both ways, it raises the growth a few cycles later from 0.047 to 0.21, the most of 48 tried that pile up no residue. Over the last 20 of 200 more cycles the mean growth is 0.065 with that haste, and 0.0069 without."}}, "RPBE": {"outcomes": {"50 to 175 °C": "no growth of Ir, with solid C favoured", "200 to 225 °C": "self-limited growth, with solid C favoured", "250 to 650 °C": "self-limited growth"}, "°C": [100, 150, 200, 250, 300, 350, 400], "Ir in a cycle": [0, 0.015, 0.66, 3.9, 4.8, 4.6, 4.4], "Ir from the precursor alone, with no sink for its carbon": [0, 0, 0, 0, 0, 0, 0], "Ir from the precursor alone, if its residues can form solids, and its carbon graphite, with no barrier": [0, 0, 2.6, 7.0, 36, 780, 11000], "C left in broken ligands by its first dose": [8.7, 14, 15, 12, 11, 11, 11], "at_175_°C_where_the_cycles_give_no_growth": {"left_on_each_nm2": {"CH3C(CH)O*": 4.5, "H*": 0.62, "CHC*": 0.54, "C2*": 0.36}, "most_limiting_step": "CH3C(CH)O* → CH3CO* + CH*, in the dose and purge of N2H4. Its barrier on the bare face is 1.11 eV. Made ten times faster both ways, it raises the growth a few cycles later from 0.1 to 0.33, the most of 36 tried that pile up no residue. Over the last 20 of 200 more cycles the mean growth is 0.35 with that haste, and 0.1 without."}}, "rev-vdW-DF2, if every adsorbate crowds every other": {"50 to 150 °C": "no growth of Ir, with solid C favoured", "175 to 275 °C": "self-limited growth, with solid C favoured", "300 to 450 °C": "self-limited growth", "475 to 650 °C": "unlimited growth, with solid C favoured"}}, "one_simulated_cycle": {"about": "Cycle 3 of rev-vdW-DF2's simulation at 375 °C, on each nm². Only the largest amounts are given.", "doses": [{"dose": "Ir(acac)(CO)2", "gases_given_off_less_taken_up": {"CO(g)": 16, "H2(g)": 13, "Ir(acac)(CO)2(g)": -4.4, "CH2CO(g)": 1.8, "C2H2(g)": 0.4, "CH3CHO(g)": 0.15, "HCN(g)": 0.11}, "left_after_its_purge": {"C2*": 5.5, "N*": 0.93}}, {"dose": "N2H4", "gases_given_off_less_taken_up": {"H2(g)": 12000000, "N2H4(g)": -6200000, "N2(g)": 6200000, "NH3(g)": 2700, "NHNH(g)": 230, "HCN(g)": 6.2, "C2H4(g)": 1.8}, "left_after_its_purge": {"N*": 1.1, "C*": 0.54, "C2*": 0.12}}]}, "simulated_window_up_to_400_°C": {"rev-vdW-DF2": "325 to 400 °C", "r²SCAN+rVV10": "375 to 400 °C", "optB88-vdW": "none", "RPBE": "250 to 400 °C", "agreement": "The functionals disagree on whether there is one.", "rev-vdW-DF2, if every adsorbate crowds every other": "300 to 400 °C", "what the precursor's own deposition leaves of each window if its carbon can also become graphite with no barrier": {"rev-vdW-DF2": "none", "r²SCAN+rVV10": "none", "RPBE": "none"}, "caveat": "Within rev-vdW-DF2's window, a long dose of the precursor by itself favours solid C. It might go on decomposing on that solid, which the model can't show, so a real window may end far lower.", "solids_within_a_cycle": "At 375 °C rev-vdW-DF2 favours solid C after Ir(acac)(CO)2, by 1.12 eV an atom. The model keeps such atoms on top, for another dose to remove, so a real film may be less pure, or that solid.", "self-limited growth, without the window's other conditions": {"rev-vdW-DF2": "175 to 400 °C", "r²SCAN+rVV10": "225 to 400 °C", "optB88-vdW": "200 to 275 °C", "RPBE": "200 to 400 °C"}}}